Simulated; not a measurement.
{"formula": "HfTiSn", "space_group": "P-62m", "property": "optical response and colour of a metal", "method": {"name": "r²SCAN", "program": "dft", "known_error": "In our tests on 21 metals, its reflectance near 633 nm missed the measured one by 4 percentage points in the median, but by 19 to 28 in copper, TiN and AuAl₂, and in an earlier test by 38 in VN."}, "notes": ["The spectrum is that of independent particles, without local fields or spin–orbit coupling. The free electrons' damping isn't calculated, but taken as 0.1 eV. The transitions between bands are smeared by 0.1 eV, and their lifetimes, which would smooth peaks and dips, are left out.", "A reflectance is a flat surface's at normal incidence, and the colour is that of its mirror reflection in daylight. They and ε are means over polarisations. The film is free-standing and has that mean ε, and the sunlight is AM1.5G. The sphere is far smaller than the wavelength, and a value for a range is a mean over photon energy. The dip is the lowest clear local minimum from 390 to 750 nm, and its place is only rough.", "The lowest plasmon is taken as the first energy at which ε₁ rises through zero with an ε₂ under 2, or under 5 if that zero is sharp. The strongest peak of energy loss can lie far higher. Over 8 eV ε₁ often grazes zero, so the plasmon can be many eV wide, and another zero could have counted. Its energy hasn't been tested against measurement."], "structure": {"cell": {"a": 7.434, "c": 3.837}, "sites": [["Hf", "3f", 0.4023, 0, 0], ["Ti", "3g", 0.7445, 0, 0.5], ["Sn", "1a", 0, 0, 0], ["Sn", "2d", "1/3", "2/3", 0.5]], "relaxed_in": "r²SCAN", "starting_structure": "a calculated one from the Open Quantum Materials Database"}, "values": {"unscreened_plasma_energy_of_free_electrons_eV": 2.54, "least_unscreened_plasma_energy_over_polarisations_eV": 1.58, "polarisation_of_plasmon_and_onset": "along c", "lowest_plasmon_eV": 16.63, "interband_onset_eV": null, "reflectance_percent": {"450 nm": 45, "550 nm": 41, "633 nm": 56, "650 nm": 58}, "permittivity_at_633_nm": {"ε1": -4.5, "ε2": 15}, "dip_in_reflectance": {"wavelength_nm": 520, "reflectance_percent": 40}, "interband_ε2": {"0.5 eV": 47, "0.75 eV": 29, "1 eV": 31, "1.25 eV": 40, "1.5 eV": 28, "2 eV": 13, "3 eV": 17, "5 eV": 8.0}, "plasmonic_quality_−ε1/ε2_at_633_nm": 0.3, "colour_CIELAB": {"L*": 72, "a*": 11, "b*": -1, "C*": 11}, "sunlight_absorbed_by_an_opaque_piece_percent": 46, "daylight_through_a_10_nm_film_percent": 35, "width_of_hyperbolic_range_eV": 0.0, "absorption_of_a_small_sphere_in_water_um2_per_um3": {"400 to 700 nm": 15, "700 to 1350 nm": 4.5}, "mean_interband_ε2_from_800_to_2500_nm": 34}, "ground_state": {"method": "r²SCAN", "program": "dft", "energy_above_hull_meV_per_atom": 43, "magnetic_order": "none"}, "notes_on_the_results": {"notes": ["The free electrons' plasma energy is 2.54 eV (1.6 across c and 3.8 along c). The plasmon is given for light polarised along c, where the crystal conducts best. That polarisation's ε₁ first rises through zero at 0.79 eV, but with an ε₂ of 18 that is too damped to count as a plasmon. The lowest zero that is sharp, or has little loss, is the plasmon at 16.63 eV.", "Up to 8 eV, the mean ε₂ of the transitions between bands has local peaks of 40 at 1.2 eV and 17 at 2.9 eV. For light polarised along c, the ε₂ of the transitions between bands is already over 1 at 0.3 eV, the lowest energy that is looked at, so no onset is given. A clear window, in which it stays under 1 just above the plasmon, is looked for only where the plasmon lies under 5 eV.", "At 633 nm, depending on the polarisation, it reflects 59% across c and 50% along c, a contrast of 9 points.", "Between 0.5 and 5 eV, a small sphere of it in water absorbs with its most prominent peak at 2.08 eV, where its cross-section for each volume is 18 μm² per μm³ and ε is −1.8 + 11i for the polarisation that absorbs most. By 5 eV that cross-section has risen further, to 46. The sphere's plasmon needs ε₁ near −3.5 and a small ε₂.", "From 5.87 eV to 6.39 eV, ε₁ is negative for one polarisation and positive for another, and that is the widest of several such stretches. But to count as hyperbolic it has to be larger in size than ε₂ in both, and no such range is 0.05 eV wide. Within that stretch it comes nearest at 6.00 eV, where ε is −0.69 + 9.2i across c and 1.3 + 7.5i along c."]}, "run_times": {"this_property": ["r²SCAN single point with independent-particle optics (9 atoms, 396 k-points, 162 bands, k·p interpolation between the k-points): 3.5 min on 4 vCPUs (Intel Xeon)."]}}